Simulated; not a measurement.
{"formula": "Lu2TiO5", "space_group": "Pnma", "property": "vacancy", "of": {"defect": "Ti vacancy", "charge": 0}, "method": {"name": "r²SCAN supercell, relaxed in a fixed cell", "program": "dft", "known_error": "In 25 pure metals the vacancy's energy was 0.3 eV from the measured one on average and up to 1.1 eV off, and five vacancies other than O's in compounds with a gap were 0.2 to 1.1 eV too low; no alloy or metallic compound was checked, and of magnetic compounds only two oxides, whose O vacancies were 0.3 and 0.9 eV too high."}, "notes": ["Those differ slightly, which adds to the error of any difference between the runs, and can by itself fail a check.", "It is in a supercell of 96 atoms that repeats every 10.2 Å.", "In the compound the chemical potential of Ti is at most its element's, and wherever it is lower, the vacancy costs less by as much.", "Only the neutral defect was calculated, though in a crystal with a gap a charged one may cost less.", "The remaining notes are on the crystal's structure and ground state.", "In a wide-gap oxide of Ti, V, Nb, Ta, Mo or W, the gap in r²SCAN is typically 0 to 15% below the measured edge of absorption, by our tests."], "caution": "Some of these results are doubtful; see the notes after them.", "values": {"formation_energy_with_its_atom_put_in_its_element_eV": 13.61, "the_same_with_no_atom_moved_eV": 16.14, "element_as": "ω-Ti (space group P6/mmm, lower in r²SCAN than its usual form)", "change_of_net_moment_muB": 2.0}, "structure": {"cell": {"a": 10.167, "b": 3.612, "c": 11.136}, "sites": [["Lu", "4c", 0.1203, 0.25, 0.2249], ["Lu", "4c", 0.1354, 0.25, 0.556], ["Ti", "4c", 0.1692, 0.25, 0.883], ["O", "4c", 0.2246, 0.25, 0.0458], ["O", "4c", 0.2504, 0.25, 0.7295], ["O", "4c", 0.2635, 0.25, 0.3856], ["O", "4c", 0.4947, 0.25, 0.106], ["O", "4c", 0.4991, 0.25, 0.6523]], "relaxed_in": "r²SCAN", "starting_structure": "a calculated one from the Materials Project"}, "ground_state": {"method": "r²SCAN", "program": "dft", "energy_above_hull_meV_per_atom": 0, "magnetic_order": "none"}, "notes_on_the_results": {"notes": ["Relaxing moves the nearest atoms: 5 O by between 0.45 Å inwards and 0.14 Å outwards. That counts only the distance from the site, and the whole move is up to 2.58 Å. The distances that shorten by 0.4 Å or more, to under 3.6 Å, are 1 O–O from 3.18 to 1.24 Å, 1 Lu–O from 4.96 to 2.58 Å, 1 Lu–O from 4.96 to 3.26 Å, 1 O–Ti from 4.46 to 3.28 Å, 2 O–Ti from 4.05 to 3.43 Å, 1 O–O from 3.04 to 2.56 Å and 5 more, which may include new bonds.", "The crystal's gap in r²SCAN is 3.66 eV, and the vacancy leaves 2.0 electrons in it, about 0.4 eV above the valence band, and 2.0 empty states in it, about 1.5 eV above the valence band.", "Many real oxides, nitrides and halides trap a hole on one or two anions beside a cation's vacancy, and a functional without exact exchange tends to spread it. So such a vacancy's empty levels may lie much deeper in the gap, and nothing here shows that it is a shallow acceptor.", "A learned potential (PET-OMat) gave DFT its first guess. It also pushed the atoms around this vacancy to look for other minima, and the lowest that it reached in that way led DFT to a higher form. Ten further starting structures for DFT had a new bond or two between the vacancy's anions, or one anion moved into the empty site. Those gave no clearly lower form. The lowest form with a new pair of O that had no moment was also relaxed with spin started on those atoms. That gave the lowest form. Such a search can miss a still lower form. Also relaxed: the same site from a starting structure with bonded anions, 0.37 eV higher (its largest move is O's 1.69 Å, its shortest new contact is O–O at 1.42 Å and its highest filled level lies about 1.0 eV above the valence band); the same site from a starting structure with an anion in the empty site, 0.43 eV higher (its largest move is O's 2.78 Å, its shortest new contact is O–O at 1.31 Å and its highest filled level lies about 0.6 eV above the valence band); the same site from the undistorted crystal, 0.46 eV higher (its largest move is O's 1.14 Å, its shortest new contact is O–O at 1.32 Å and its highest filled level lies about 0.7 eV above the valence band); the same site from a starting structure with an anion in the empty site, 0.65 eV higher; the same site from a pushed guess, 0.72 eV higher; the same site from a starting structure with bonded anions, 0.90 eV higher; the same site from a starting structure with bonded anions, 0.94 eV higher; the same site from a starting structure with bonded anions, 1.17 eV higher; the same site from a starting structure with bonded anions, 1.67 eV higher. Part of that comparison is only on the relaxation's coarser k-points.", "The remaining notes are on the crystal's structure and ground state.", "Only estimates put some other structures of this formula higher, so one may still be lower. They rest partly on a stored DFT result in the DFT code's r²SCAN+rVV10, shifted by a fit to the scale of the DFT code's r²SCAN, and partly on a structure that a learned potential relaxed, and DFT didn't."]}, "run_times": {"this_property": ["The learned potential PET-OMat, relaxations of a supercell with a vacancy (95 atoms, 1 defect position): 3.6 min on 16 vCPUs (AMD EPYC).", "r²SCAN relaxation in a fixed cell, 14 runs (95 atoms, 4 k-points): from 57 s (9 steps) to 2.8 min (24 steps) on 16 vCPUs (AMD EPYC), summing to 24 min.", "r²SCAN single point, 27 runs: from 15 s (32 atoms, 81 k-points) to 2.0 min (95 atoms, 3×3×3 k-mesh) on 16 vCPUs (AMD EPYC), summing to 22 min.", "r²SCAN single point (32 atoms, 12 k-points): 17 s on 4 vCPUs (AMD EPYC).", "r²SCAN single point, 2 runs (95 atoms, 4 k-points, spin-polarised): 3.0 to 3.6 min each on 16 vCPUs (AMD EPYC).", "r²SCAN relaxation in a fixed cell, 3 runs (95 atoms, 4 k-points, spin-polarised): from 2.2 min (7 steps) to 24 min (14 steps) on 16 vCPUs (Intel Xeon), summing to 33 min.", "r²SCAN relaxation in a fixed cell (96 atoms, 4 k-points, 5 steps): 4.3 min on 4 vCPUs (Intel Xeon).", "r²SCAN single point, 6 runs (95 atoms, 4 k-points, spin-polarised): 5.8 to 16 min each on 4 vCPUs (Intel Xeon), summing to 58 min.", "r²SCAN single point (95 atoms, 3×3×3 k-mesh, spin-polarised): 30 min on 16 vCPUs (Intel Xeon).", "Together these used 36 vCPU-hours.", "Its runs, timed or not, include those on the perfect crystal, but not any shared ones behind its element's energy."]}}